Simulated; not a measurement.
{"material": "amorphous B₄₃Al₂₇Si₂₃P₇ oxide", "family": "silicate glasses and oxynitrides", "design": {"base": "B", "second": "Al", "second_percent": 27, "third": "Si", "third_percent": 23, "fourth": "P", "fourth_percent": 7, "nitrogen": 0}, "nominal_atomic_percent": {"Al": 10.06, "B": 16.01, "O": 62.76, "P": 2.61, "Si": 8.57}, "method": "One cell of this glass, which learned potentials quenched from the melt and DFT then relaxed. One cell's values scatter about the glass's. Springs kept the hot anions from pairing. So fast a quench leaves more disorder than a real glass has, and the composition may really crystallise or unmix. VASP then calculated the cells in r²SCAN+rVV10 at one k-point, without spin. A cell counts as relaxed if no force is over 0.15 eV/Å. A learned potential proposes how the ions follow a strain or a field, and directions in which it slides are pinned. That can leave one cell's modulus a fifth too high. The moduli are Voigt's averages, an upper bound. Neighbours are counted within 1.32 times the cation's usual distance to its three nearest anions, and their means are over the cations. The mean bond length averages each kind of bond's median. The formation energy is from the elements' crystals and molecules, whose runs had their own cutoff and k-meshes, with no correction. The electrons' responses are plain r²SCAN's. The spectrum is of independent electrons on a finer mesh, with the empty bands raised by HSE06's shift. Tauc's line is fitted where α is 30,000 to 200,000 per cm, and no gap is given where it ends well below the cells' lowest transitions. The index is at 633 nm, from ε∞ in a finite field, with that spectrum's dispersion.", "check_against_measurements": {"summary": "Against measurements on dense films and bulk glasses of oxides and oxynitrides, this method's mean error, and its root-mean-square error in a change, were: density 1% low and 5% (45 cases); Young's modulus 18% low and 21% (29 cases); index 1% high and 3% (34 cases); dielectric constant κ 3% low and 37% (76 cases); Tauc gap 13% low and 23% (31 cases, and 1 with no value). Over amorphous materials of all sorts, they were 1% high and 2% for 50 bond lengths, and 1% high and 13% for 53 coordination numbers. No formation energy or thermal conductivity was compared.", "properties": {"density": {"bar": "met", "least_change_taken_as_resolved": "12%"}, "Young's modulus": {"bar": "missed, with an error in a change of 21% (23% among films), against a bar of 11% and 64% for predicting no change", "least_change_taken_as_resolved": "26%"}, "refractive index": {"bar": "missed, with an error in a change of 4.1% among films, against a bar of 3.5% and 19% for predicting no change", "least_change_taken_as_resolved": "7%"}, "dielectric constant κ": {"bar": "missed, with an error in a change of 37% (45% among films), against a bar of 15% and 90% for predicting no change", "least_change_taken_as_resolved": "57%"}, "Tauc gap": {"bar": "missed, with an error in a change of 23%, against a bar of 9% and 39% for predicting no change", "least_change_taken_as_resolved": "26%"}, "mean bond length": {"bar": "missed, with an error in a change of 2.7% among films, against a bar of 2% and 22% for predicting no change", "least_change_taken_as_resolved": "4%"}, "mean coordination number": {"bar": "missed, with an error in a change of 13% (15% among films), against a bar of 10% and 69% for predicting no change", "least_change_taken_as_resolved": "17%"}}}, "atoms_in_the_cell": {"Al": 10, "B": 16, "O": 62, "P": 2, "Si": 9}, "density_g_per_cm3": 2.129, "mean_coordination": 3.622, "mean_bond_length_angstrom": 1.568, "formation_energy_ev_per_atom": -2.784, "static_dielectric_constant": 4.277, "refractive_index": 1.477, "tauc_gap_ev": 7.344, "electronic_dielectric_constant": 2.158, "hse06_gap_between_levels_at_gamma_ev": 6.62, "failures": ["It gave no elastic constants. They came out unstable, which this method's noise can cause."], "structure_from_the_learned_potential": {"cubic_cell_side_angstrom": 11.099, "positions_angstrom": {"Al": [[0.632, 9.308, 9.391], [6.382, 6.352, 7.841], [8.682, 7.727, 6.886], [4.638, 7.74, 10.086], [0.76, 10.053, 0.946], [6.202, 9.362, 8.173], [3.099, 0.75, 1.173], [6.219, 0.471, 11.02], [2.415, 6.361, 5.153], [8.638, 4.971, 4.978]], "B": [[5.181, 7.689, 1.705], [4.557, 10.255, 10.228], [6.983, 7.114, 4.9], [10.464, 5.64, 7.126], [7.985, 2.402, 0.043], [1.695, 8.561, 6.902], [1.176, 2.494, 6.205], [5.342, 8.908, 3.828], [1.709, 0.736, 9.973], [9.464, 6.411, 9.172], [8.663, 1.937, 9.057], [5.33, 10.334, 5.78], [3.59, 5.375, 7.332], [2.475, 5.935, 9.574], [2.416, 1.067, 7.451], [1.63, 4.638, 7.12]], "O": [[2.875, 5.379, 2.046], [9.478, 6.018, 6.258], [1.804, 0.695, 8.606], [4.777, 5.843, 7.336], [10.677, 10.623, 4.31], [8.631, 0.551, 3.32], [2.567, 5.209, 8.341], [4.824, 4.108, 3.048], [8.504, 7.118, 8.539], [7.626, 3.901, 5.843], [1.356, 3.301, 7.311], [1.627, 1.225, 6.319], [4.79, 8.625, 2.613], [4.37, 2.367, 4.944], [1.623, 8.479, 8.264], [10.408, 10.575, 1.844], [10.267, 5.536, 8.47], [6.751, 2.048, 10.652], [7.658, 6.197, 4.223], [1.251, 6.038, 10.12], [0.559, 8.459, 11.07], [9.825, 6.645, 10.489], [5.728, 2.826, 7.248], [3.923, 6.185, 4.188], [3.86, 1.775, 2.337], [9.672, 8.634, 5.801], [2.299, 1.511, 10.869], [0.798, 3.911, 2.578], [8.769, 0.555, 9.135], [5.875, 7.748, 8.831], [2.441, 7.692, 6.196], [3.601, 6.388, 10.085], [10.811, 1.665, 3.01], [6.934, 0.06, 1.426], [9.894, 11.049, 6.779], [8.29, 2.502, 7.906], [7.07, 4.84, 8.29], [0.629, 5.48, 6.656], [5.19, 6.301, 2.039], [7.058, 7.17, 6.339], [7.873, 9.535, 7.667], [1.208, 6.146, 3.955], [3.754, 1.224, 7.355], [5.856, 0.494, 5.998], [0.4, 6.303, 1.481], [4.956, 10.03, 4.485], [5.855, 10.424, 9.625], [2.149, 10.541, 1.754], [6.365, 1.982, 3.235], [3.745, 9.272, 9.909], [0.864, 10.776, 10.396], [1.002, 9.567, 6.233], [5.493, 7.989, 0.462], [4.469, 0.104, 0.129], [6.354, 8.142, 4.3], [9.64, 4.014, 3.934], [8.963, 2.639, 10.218], [8.26, 2.354, 1.394], [0.656, 2.977, 5.059], [5.173, 9.493, 6.805], [10.136, 9.408, 8.805], [2.831, 4.919, 6.23]], "P": [[10.138, 0.288, 3.106], [4.195, 5.489, 2.874]], "Si": [[10.959, 3.186, 3.68], [7.484, 1.257, 2.332], [4.933, 1.767, 6.357], [1.27, 5.45, 2.536], [7.187, 3.564, 7.331], [0.219, 6.822, 11.079], [10.599, 9.932, 5.816], [9.155, 10.463, 8.112], [4.821, 2.465, 3.388]]}}, "structure_relaxed_by_dft": {"cubic_cell_side_angstrom": 11.091, "positions_angstrom": {"Al": [[0.64, 9.276, 9.388], [6.391, 6.355, 7.845], [8.666, 7.731, 6.876], [4.626, 7.746, 10.068], [0.751, 10.028, 0.946], [6.201, 9.363, 8.171], [3.083, 0.753, 1.18], [6.198, 0.466, 11.013], [2.462, 6.366, 5.137], [8.626, 4.979, 4.961]], "B": [[5.169, 7.692, 1.694], [4.531, 10.262, 10.206], [6.968, 7.129, 4.89], [10.444, 5.625, 7.121], [8.0, 2.385, 0.055], [1.715, 8.539, 6.893], [1.168, 2.488, 6.199], [5.322, 8.918, 3.83], [1.691, 0.737, 9.977], [9.439, 6.394, 9.168], [8.669, 1.934, 9.054], [5.313, 10.341, 5.778], [3.602, 5.373, 7.327], [2.471, 5.931, 9.571], [2.41, 1.066, 7.446], [1.632, 4.642, 7.119]], "O": [[2.886, 5.377, 2.048], [9.462, 6.016, 6.246], [1.815, 0.698, 8.611], [4.79, 5.834, 7.338], [10.679, 10.617, 4.303], [8.623, 0.529, 3.328], [2.57, 5.211, 8.332], [4.834, 4.101, 3.019], [8.485, 7.11, 8.527], [7.626, 3.909, 5.838], [1.375, 3.298, 7.302], [1.609, 1.214, 6.319], [4.767, 8.606, 2.623], [4.364, 2.392, 4.944], [1.62, 8.443, 8.255], [10.398, 10.57, 1.844], [10.232, 5.506, 8.464], [6.762, 2.035, 10.656], [7.635, 6.201, 4.215], [1.239, 6.028, 10.108], [0.556, 8.438, 11.068], [9.808, 6.633, 10.484], [5.728, 2.838, 7.247], [3.961, 6.166, 4.18], [3.853, 1.771, 2.34], [9.661, 8.627, 5.789], [2.255, 1.519, 10.887], [0.82, 3.896, 2.589], [8.77, 0.547, 9.121], [5.871, 7.753, 8.824], [2.486, 7.693, 6.182], [3.591, 6.398, 10.088], [10.787, 1.663, 3.011], [6.911, 0.045, 1.428], [9.899, 11.039, 6.769], [8.287, 2.502, 7.904], [7.076, 4.841, 8.295], [0.623, 5.48, 6.663], [5.19, 6.296, 2.012], [7.044, 7.171, 6.336], [7.87, 9.526, 7.658], [1.237, 6.146, 3.959], [3.746, 1.243, 7.34], [5.854, 0.51, 5.989], [0.4, 6.276, 1.485], [4.92, 10.036, 4.487], [5.843, 10.424, 9.614], [2.144, 10.522, 1.744], [6.36, 1.969, 3.245], [3.723, 9.275, 9.884], [0.863, 10.746, 10.386], [1.007, 9.539, 6.221], [5.474, 8.013, 0.452], [4.444, 0.124, 0.115], [6.354, 8.178, 4.31], [9.626, 4.023, 3.915], [8.978, 2.626, 10.219], [8.274, 2.323, 1.41], [0.632, 2.975, 5.062], [5.16, 9.509, 6.814], [10.143, 9.388, 8.783], [2.836, 4.927, 6.221]], "P": [[10.13, 0.285, 3.105], [4.213, 5.481, 2.858]], "Si": [[10.944, 3.185, 3.677], [7.475, 1.236, 2.342], [4.932, 1.783, 6.354], [1.282, 5.439, 2.542], [7.19, 3.567, 7.329], [0.211, 6.802, 11.077], [10.601, 9.92, 5.804], [9.158, 10.448, 8.102], [4.818, 2.465, 3.387]]}}, "run_times": ["melt and quench on the learned potential PET-MAD-S 1.6 (with VASP's single points, to correct its pressure), 6 runs (97 to 102 atoms): 4,190 to 7,507 s each on 4 vCPUs (AMD EPYC).", "r²SCAN+rVV10 relaxation in VASP, 6 runs (97 to 102 atoms): 303 to 763 s each on 16 vCPUs (AMD EPYC, Intel Xeon).", "r²SCAN response to a field in VASP, 4 runs (97 to 102 atoms): 1,028 to 1,843 s each on 16 vCPUs (AMD EPYC, Intel Xeon).", "r²SCAN response to a field in VASP (again, by damped steps, as the Born charges had missed their sum rule), 4 runs (97 to 102 atoms): 1,520 to 2,591 s each on 16 vCPUs (AMD EPYC).", "r²SCAN+rVV10 force constants in VASP, 4 runs (97 to 102 atoms): 680 to 844 s each on 16 vCPUs (AMD EPYC).", "r²SCAN+rVV10 elastic constants in VASP, 4 runs (97 to 99 atoms): 855 to 1,152 s each on 16 vCPUs (AMD EPYC).", "HSE06 levels in VASP, 4 runs (97 to 102 atoms): 69 to 139 s each on 16 vCPUs (AMD EPYC, Intel Xeon).", "r²SCAN optical spectrum in VASP, 4 runs (97 to 102 atoms): 273 to 732 s each on 16 vCPUs (AMD EPYC, Intel Xeon).", "r²SCAN+rVV10 elastic constants in VASP, with no result, 2 runs: 1,095 to 1,283 s each on 16 vCPUs (AMD EPYC)."]}